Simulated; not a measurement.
{"formula": "RbLiSm2S4", "space_group": "Cmcm", "property": "effective masses", "method": {"name": "r²SCAN+rVV10 without spin–orbit coupling or phonons, as the bare bands' conductivity masses, averaged over each edge's carriers at 300 K", "program": "Our DFT code and BoltzTraP2 26.3.1", "known_error": "We have no test with 4f electrons in the core, and in our tests against HSE06 with spin–orbit coupling, r²SCAN's mean masses were 8% off for the electrons of 12 semiconductors and 13% off for the holes of nine, which were mostly too light."}, "notes": ["A carrier's mass is the harmonic mean over directions.", "The distance to the next band is the least at one k-point, among the states within 0.1 eV of the edge.", "Real 4f levels, which are left out, can lie within the gap, and then take the place of a band edge.", "Coordinates of k are in the reciprocal axes of the conventional cell.", "The remaining notes are on the crystal's structure and ground state.", "Sm is calculated as trivalent, with its 4f electrons held in the core, so their moment and levels are left out. Its PAW file is pslibrary's, regenerated with an added f projector that was set by agreement with VASP.", "Sm's empty 4f level may really lie below the conduction band, and narrow the gap.", "The gap in r²SCAN+rVV10 is usually too narrow, unless a real 4f level lies inside it."], "caution": "Some of these results are doubtful; see the notes after them.", "structure": {"cell": {"a": 4.099, "b": 13.72, "c": 14.114}, "sites": [["Rb", "4c", 0, 0.1065, 0.25], ["Li", "4c", 0, 0.8313, 0.25], ["Sm", "8f", 0, 0.366, 0.0603], ["S", "4a", 0, 0, 0], ["S", "4c", 0, 0.4201, 0.25], ["S", "8f", 0, 0.2612, 0.6082]], "relaxed_in": "r²SCAN+rVV10", "starting_structure": "a calculated one from the Alexandria database"}, "values": {"electron_mass_mₑ": 0.57, "electron_masses_by_direction_mₑ": {"along a": 0.29, "along b": 0.76, "along c": 1.8}, "electron_density_of_states_mass_mₑ": 0.72, "effective_density_of_conduction_states_at_300_K_per_cm3": 1.5e+19, "conduction_bottom_at": "zone-boundary point k = (0, 1, 0)", "distance_to_the_next_conduction_band_eV": 0.01, "hole_mass_mₑ": 1.5, "hole_masses_by_direction_mₑ": {"along c": 0.73, "along a": 2.4, "along b": 4.8}, "hole_density_of_states_mass_mₑ": 4.1, "effective_density_of_valence_states_at_300_K_per_cm3": 2.1e+20, "valence_top_at": "near k = (0, 1, 0.39)", "distance_to_the_next_valence_band_eV": 0.0}, "ground_state": {"method": "r²SCAN+rVV10", "program": "our DFT code", "energy_above_hull_meV_per_atom": 0, "magnetic_order_without_4f_moments": "none"}, "notes_on_the_results": {"notes": ["HSE06 puts the valence top at Γ, so the holes' masses may differ from these."]}, "run_times": {"this_property": ["Our DFT code, r²SCAN+rVV10 single point with band energies, 6 runs (16 atoms, 24 k-points): from 5 s (bands at 40 k-points) to 27 s (bands at 320 k-points) on 16 vCPUs, summing to 1.7 min.", "Our DFT code, r²SCAN+rVV10 single point with band energies (16 atoms, 24 k-points, bands at 1 k-point): 22 s on 4 vCPUs (Intel Xeon).", "BoltzTraP2, band interpolation and Boltzmann transport (16 atoms, 8 bands, 647 irreducible k-points): 28 s on 4 vCPUs (AMD EPYC).", "Together these used 31 vCPU-minutes."]}}